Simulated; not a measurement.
{"formula": "La6Al2SiS14", "space_group": "P3", "property": "refractive index and optical absorption", "method": {"name": "r²SCAN by independent particles, moved to HSE06's gap, without excitons, local fields, phonons or spin–orbit coupling", "program": "dft", "known_error": "In our tests on 54 crystals with direct gaps over 1.2 eV, it missed the refractive index measured below the gap by 3% on average, while Abbe numbers were about a quarter too high, and absorption near the edge was often only half the measured."}, "notes": ["r²SCAN misplaces the f levels of La, so the transitions from or to them are unreliable.", "The onsets share the error of HSE06's gap. In our tests on 150 semiconductors to which it gave 1 to 4 eV, HSE06 missed the measured gap by 0.3 eV on average, and was up to about 1 eV too narrow in ionic ones.", "Coordinates of k are in the reciprocal axes of the conventional cell.", "The remaining notes are on the crystal's structure and ground state.", "The gap in r²SCAN is typically 20 to 30% too narrow, by our tests."], "values": {"refractive_index_at_long_wavelengths": 2.46, "electronic_permittivity": 6.08, "refractive_index_at_589_nm": 2.6, "refractive_index_at_589_nm_by_polarisation": {"across c": 2.62, "along c": 2.56}, "birefringence_at_long_wavelengths": 0.048, "birefringence_at_589_nm": 0.056, "abbe_number": 14, "onset_of_direct_absorption_at_1_per_μm_eV": 3.29, "onset_above_band_gap_eV": 0.36, "onset_of_direct_absorption_at_10_per_μm_eV": 3.82, "direct_absorption_at_589_nm_per_μm": 0, "efficiency_of_an_ideal_solar_cell_0.5_μm_thick_by_direct_absorption_percent": 2.1}, "structure": {"cell": {"a": 10.287, "c": 5.895}, "sites": [["La", "3d", 0.1009, 0.2999, 0], ["La", "3d", 0.46, 0.4311, 0.5121], ["Al", "1a", 0, 0, 0.5855], ["Al", "1b", "1/3", "2/3", 0.7407], ["Si", "1c", "2/3", "1/3", 0.0915], ["S", "1a", 0, 0, 0.2122], ["S", "1c", "2/3", "1/3", 0.7348], ["S", "3d", 0.1032, 0.5817, 0.9683], ["S", "3d", 0.1818, 0.4349, 0.5103], ["S", "3d", 0.2312, 0.1468, 0.73], ["S", "3d", 0.4487, 0.1903, 0.2288]], "relaxed_in": "r²SCAN", "starting_structure": "a guess, made by putting other elements into another crystal's structure, and relaxing or resizing it with learned potentials"}, "ground_state": {"method": "r²SCAN", "program": "dft", "energy_above_hull_meV_per_atom": 0, "magnetic_order": "none"}, "notes_on_the_results": {"notes": ["Every transition is moved up by 0.52 eV, which makes the least direct gap 3.09 eV, as in HSE06. The band gap in HSE06 is 2.93 eV, and without phonons nothing is absorbed between the two.", "The transition across r²SCAN's least direct gap, at a point near k = (0.33, 0.33, 0), is weak: its Kane energy 2|p|²/m is 0.03 eV, as a mean over polarisations (0.00 across c and 0.08 along c). The first transition at that point whose mean Kane energy is 1 eV or more lies 0.81 eV higher.", "Some polarisation reaches 1 per μm at 3.27 eV, and at 3.61 eV all of them do, a spread of 0.34 eV. By axis, it is first reached at 3.27 eV across c and 3.61 eV along c.", "Up to 10 eV, the mean ε₂, smoothed, has a peak of 10 at 6.6 eV.", "Sunlight (AM1.5G) offers 2.3 mA/cm² above the band gap of 2.93 eV, of which a film 500 nm thick on a mirror, with no reflection at its front, absorbs 0.9 by direct transitions. With only the radiative loss of a perfect absorber with that gap, a film's efficiency would be 2.1%."]}, "run_times": {"this_property": ["HSE06 single point with band energies (23 atoms, 24 k-points, bands at 2 k-points): 56 s on 16 vCPUs (AMD EPYC).", "r²SCAN single point with independent-particle optics, 2 runs (23 atoms, 36 k-points): 50 s (1 k-point for the optics, 117 empty bands) and 16 min (172 empty bands) on 4 vCPUs (AMD EPYC).", "Together these used 83 vCPU-minutes."]}}